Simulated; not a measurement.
{"film": "amorphous Ga–Zn oxide (Ga:Zn = 2:1)", "defect": "one added H", "method": "Plane-wave PAW DFT in VASP 6.6.1, with the potentials In_d, Ga_d_GW, Zn, O and H, at 450 eV, in a periodic amorphous cell of about 72 metal atoms, made self-consistent at the one k-point (¼, ¼, ¼). Each run begins with a rough one in PBEsol, which in a charged cell gives a BRMIX warning, as it starts from neutral atoms. Every run is a single point at a structure that r²SCAN relaxed in our DFT code, in a cell that a learned potential had quenched. A defect's structure is a minimum from a search about one site. It needn't be the lowest there, nor its charge the stable one. The cell has one defect for about 100 O, and a uniform background cancels any charge. Its O are matched to the perfect film's by the least movement, which also names any vacant site, and a distance from the defect is from the nearest of that site and its H. r²SCAN and LAK are meta-GGAs, and HSE06 is a screened hybrid. A shift is a core electron's binding energy, as XPS sees it, less its element's mean in the perfect cell. An initial-state shift has no hole, and is that of the depth of r²SCAN's 1s level, for the metals too. A shift with the hole comes from the cost in total energy of taking an electron from one atom's O 1s, In 3d, Ga 2p or Zn 2p shell and out of the cell, while the valence electrons relax, without spin, and the atoms and the other core electrons are held. That cost less the 1s level's depth is set against its mean over eight O, or two atoms of that metal, drawn at random from the perfect cell, and the difference is added to the initial-state shift. A defect's cell is aligned with the perfect one on the levels of the half of the atoms that lie furthest from the defect. The atoms described are any hydroxyl's O, the nearest metal to any H on metal and, where electrons are trapped, the nearby metal or pair of metals whose spheres gain most s electrons in r²SCAN. Beside an H, those must also match the metals that hold the electrons in our DFT code. If that leaves no O or no metal, the most changed one is added, which is that within 4 Å whose 1s level the defect moves most, up or down. In, Ga and Zn count as bonded to O within 2.65, 2.35 and 2.5 Å, and to H within 2.45, 2.2 and 2.25, and H to O within 1.3.", "film's_making": "The film is modelled by 8 cubic, periodic and stoichiometric cells of 168 atoms, with no surface and no hydrogen of their own. A learned potential cooled each from a melt, at 10 K/ps from 1,900 to 700 K, at no pressure. r²SCAN relaxed the cells to zero pressure, though a cube keeps a shear stress of about 1 GPa, and aged them: it put a vacancy (neutral, and +2) or a proton at each O, or a hydride beside each metal atom, relaxed, undid that and relaxed again, and kept any form that was over 0.04 eV lower with no O–O or metal–metal bond. A wider search can still find lower ones. A sputtered or ALD film isn't made so, and its structure may differ.", "known_errors": "An initial-state shift can have the wrong sign beside a defect: in our first 450 or so defects, r²SCAN's hole added 0.4 to 1.0 eV at a hydroxyl, and took 0.3 to 1.0 eV from a metal with trapped electrons, 0.2 ± 0.1 from a hydride's metal and 0.1 ± 0.2 from an O beside a vacancy. Beside a charged defect that was alone, with no free carriers, the shifts would be roughly 0.2 eV higher for each positive charge and lower for each negative one, which can be 100% of them, and that isn't added. The few drawn atoms leave the zero of the shifts with a hole unsure by about 0.04 eV, or 8% of a shift of 0.5 eV. In five defects' cells, a cutoff of 600 eV or four k-points moved r²SCAN's shifts by at most 0.01 eV, or 2% of their mean size. Between gases, such shifts were within about 5% of those of PySCF with all electrons, though each metal had only two or three gases. No larger cell was tried, and no second code has repeated a film.", "lab_check": "Against hydroxyls' measured O 1s shifts in eight crystalline hydroxides and oxyhydroxides, r²SCAN's were 14% (0.16 eV) off on average, mostly too small, which passes our bar of 25%. LAK's and HSE06's were 12% off. In amorphous InGaZnO₄, ZnGa₂O₄ and ZnAl₂O₄, seven separations of O 1s from a metal's line, less the same in that metal's own oxide, were 92% (0.23 eV) off in r²SCAN, which misses that bar, though the sources themselves scatter by 0.1 to 0.3 eV. The shifts of metal–metal bonds in GaSe and InSe had the right sign and were 33% too small, but are too few for a test. No shift at a vacancy or a hydride was checked.", "series": "XPS shifts: added H atoms in amorphous Ga–Zn oxide (Ga:Zn = 2:1)", "cell": {"name": "cell 2, site 149", "atoms_with_no_defect": "Ga48 Zn24 O96", "side_Å": 12.77, "film's_density_g/cm³": 5.08}, "charge": "−1", "hydrogen_is": "H on metal", "atoms_within_4_Å_of_the_defect_or_described_below,_by_their_numbers_in_this_cell,_xyz_in_Å": "H 168: 0.00 0.00 0.00; Ga 40: -0.19 -0.68 -1.53; Ga 18: 1.49 0.93 0.11; O 166: 1.82 -0.15 -1.64; O 90: -2.05 -0.93 -1.01; O 120: 0.45 1.87 1.65; O 81: 2.30 -0.47 1.28; O 110: 0.90 2.17 -1.31; O 73: 0.32 -2.48 -1.69; O 140: -2.04 -0.98 2.10; O 142: 0.28 -2.70 1.74; Ga 7: -2.75 -1.63 0.54; Ga 4: 1.96 -2.29 1.23; O 154: -0.61 -0.33 -3.35; Ga 47: 1.07 1.13 3.22; O 129: -1.85 1.81 -2.53; Zn 58: -2.83 0.23 -2.27; O 159: 3.17 1.89 0.20; Ga 39: 2.16 1.47 -2.67; Zn 65: 2.33 -2.24 -1.97; Ga 10: -0.84 -1.52 3.38; O 162: 0.81 -0.65 3.68; Ga 1: -0.92 3.18 1.93; O 149: -2.10 -3.38 0.25", "about_this_form": ["This form came from a search for H on metal, which usually isn't the lowest at this charge: in r²SCAN a hydroxyl beside a metal–metal bond is often lower.", "The film doesn't go back once this defect is undone, so its changes include a lasting rearrangement."], "atoms": [{"line": "O 1s of atom 110", "is": "the most changed O within 4 Å", "neighbours_(and_how_many_O_each_metal_has)": "Ga at 1.79 Å (4 O), Ga at 1.98 Å (5 O), Ga at 1.98 Å (5 O)", "from_the_defect_Å": 2.69, "in_the_perfect_film": "Ga at 1.83 Å (4 O), Ga at 1.88 Å (4 O), Ga at 2.03 Å (5 O)", "moved_from_there_Å": 0.14, "initial-state_shift_in_r²SCAN_eV": 0.11, "of_which_the_change_from_the_perfect_film_eV": -0.82, "shift_with_the_hole_eV": {"r²SCAN": 0.07, "LAK": 0.09, "HSE06": 0.08}}, {"line": "Ga 2p of atom 40", "is": "the nearest metal to an H on metal", "neighbours": "O at 1.87, 1.90, 1.94 and 2.08 Å; H at 1.69 Å; nearest metal Ga at 2.85 Å", "from_the_defect_Å": 1.69, "in_the_perfect_film": "O at 1.83, 1.83, 1.84 and 1.87 Å; nearest metal Zn at 2.95 Å", "moved_from_there_Å": 0.3, "initial-state_shift_in_r²SCAN_eV": -0.03, "of_which_the_change_from_the_perfect_film_eV": -0.01, "shift_with_the_hole_eV": {"r²SCAN": -0.24, "LAK": -0.21, "HSE06": -0.26}}], "other_atoms_within_4_Å": {"columns": "the atom (and its neighbours), its distance from the defect in Å, its initial-state shift in r²SCAN, and the change in that from the perfect film, in eV", "rows": ["Ga 18 (5 O and 1 H, was 5 O) 1.76 0.26 -0.07", "O 166 (Ga3Zn, was Ga3) 2.45 -0.29 -0.57", "O 90 (Ga2Zn) 2.46 -0.31 -0.55", "O 120 (Ga3) 2.53 0.28 -0.35", "O 81 (Ga3) 2.68 0.38 0.36", "O 73 (Ga2Zn) 3.02 -0.01 -0.22", "O 140 (Ga2Zn) 3.08 -0.54 0.01", "O 142 (Ga3, was Ga2) 3.22 -0.16 0.09", "Ga 7 (4 O) 3.24 -0.42 -0.11", "Ga 4 (4 O) 3.25 0.18 0.11", "O 154 (Ga2Zn) 3.42 -0.07 -0.12", "Ga 47 (4 O) 3.58 0.09 0.05", "O 129 (GaZn2) 3.62 -0.65 -0.22", "Zn 58 (3 O) 3.64 0.13 -0.43", "O 159 (Ga2Zn) 3.70 -0.05 -0.26", "Ga 39 (5 O, was 4 O) 3.74 -0.04 -0.60", "Zn 65 (5 O, was 4 O) 3.78 0.04 -0.54", "Ga 10 (5 O, was 4 O) 3.80 -0.42 0.10", "O 162 (Ga2Zn, was Ga2Zn2) 3.82 0.26 0.15", "Ga 1 (4 O) 3.84 0.45 0.13", "O 149 (Ga3) 3.99 -0.03 -0.11"]}, "initial-state_shifts_in_r²SCAN_of_the_cell's_96_O": {"mean_change_from_the_perfect_film_of_the_13_within_4_Å_eV": -0.2, "greatest_eV": {"here": 0.92, "at_the_same_sites_in_the_perfect_film": 0.93}, "number_over_+0.8_eV": {"here": 2, "at_the_same_sites_in_the_perfect_film": 3}}, "rough_addition_to_the_shifts_beside_the_defect_if_it_were_alone,_with_no_background_or_free_carriers,_as_a_point_charge_in_the_film's_calculated_static_permittivity_eV": -0.25, "mean_seconds_for_one_hole_on_16_vCPUs,_with_the_last_two_starting_from_r²SCAN's_orbitals": {"the start in PBEsol": 210, "r²SCAN": 260, "LAK": 295, "HSE06": 2478}, "run_times": ["r²SCAN ground state, with core levels and field gradients, in VASP, 2 runs (168 to 169 atoms): 451 to 605 s each on 16 vCPUs (Intel Xeon).", "single points with a core hole in r²SCAN, then LAK, then HSE06, in VASP, 2 runs (169 atoms): 2,777 to 3,713 s each on 16 vCPUs (AMD EPYC).", "LAK ground state, with core levels and field gradients, in VASP (169 atoms): 471 s on 16 vCPUs (Intel Xeon).", "HSE06 ground state, with core levels and field gradients, in VASP (169 atoms): 3,300 s on 16 vCPUs (AMD EPYC)."]}